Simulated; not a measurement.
{"formula": "Bi2ZnZrO6", "space_group": "R3", "property": "point defect", "of": {"defect": "N on O's site", "site": ["O", "9b", 0.0974, 0.7345, 0.2766]}, "method": {"name": "r²SCAN supercell at one k-point, searched from several starting structures in PBEsol, corrected for its size, and set against HSE06's band edges", "program": "VASP 6.6.1, with our DFT code for the band edges and the permittivity, and pydefect 0.10.1 for the correction", "known_error": "Twenty-four acceptors' levels were 0.26 eV from measured ones on average, and mostly too deep; formation energies were 0.5 eV off for Schottky and Frenkel pairs, nearly all in halides, and a like calculation of neutral oxygen vacancies was 0.8 eV off."}, "notes": ["Only the nearest neighbours are listed, so longer bonds may be left out. In such a compound of Bi, HSE06's gap may be too wide as well as too narrow, and the levels' depths err with it. The edges' error also passes into the formation energies of charged states, and of those with a shallow or localised carrier.", "The remaining notes are on the crystal's structure and ground state.", "With spin–orbit coupling a gap in r²SCAN is usually too narrow, so it needn't be nearer the real one than the gap without."], "caution": "Some of these results are doubtful; see the notes after them.", "structure": {"cell": {"a": 5.761, "c": 14.417}, "sites": [["Bi", "3a", 0, 0, 0], ["Bi", "3a", 0, 0, 0.4999], ["Zn", "3a", 0, 0, 0.2215], ["Zr", "3a", 0, 0, 0.7154], ["O", "9b", 0.0991, 0.3549, 0.7763], ["O", "9b", 0.0974, 0.7345, 0.2766]], "relaxed_in": "r²SCAN", "starting_structure": "a calculated one from the Alexandria database"}, "values": {"host_band_gap_eV": 4.26, "stable_charges": [1, 0, -1], "transition_levels": [{"charges": "+1/0", "above_valence_band_eV": 1.13, "below_conduction_band_eV": 3.13}, {"charges": "0/-1", "above_valence_band_eV": 1.43, "below_conduction_band_eV": 2.83}], "formation_energy_with_fermi_level_at_valence_band_top_eV": {"+1": 2.34, "0": 3.46, "-1": 4.9}, "formation_energy_with_fermi_level_in_mid_gap_eV": 2.77, "growth_for_these_energies": {"favours_the_defect": "most", "chemical_potentials_from_elements_at_0_K_eV": {"N": -1.03, "O": -2.14}, "in_equilibrium_with": ["the phases into which the crystal would decompose, in its place", "elemental Bi", "N₂ gas at 1000 K and 1 bar", "solid Bi₂O₃ from the Materials Project"]}, "unpaired_electrons": {"+1": 0, "0": 1, "-1": 0}, "capture_of_a_carrier": {"charge_before": 0, "captures": "electron", "zero_phonon_line_eV": 2.83, "relaxation_energy_eV": 0.87, "mean_phonon_energy_meV": 45, "huang_rhys_factor": 19.2, "classical_barrier_to_nonradiative_capture_eV": 1.11, "emission_peak_if_radiative_eV": 1.96, "emission_width_at_300_K_eV": 0.56}}, "ground_state": {"method": "r²SCAN", "program": "our DFT code", "energy_above_hull_meV_per_atom": 74, "magnetic_order": "none"}, "notes_on_the_results": {"notes": ["Charges from +1 to −1 were calculated, in a supercell of 60 atoms whose images lie 10.0 Å apart. There, at one mean-value k-point, away from Γ, VASP relaxed ten defect structures with PBEsol, and then, with r²SCAN, the best at each charge that the defect held. A relaxation stops, often at its first step in the second functional, once it is predicted to gain under 4 meV more in the first or 8 meV in the second, and that gain is counted. One that runs out of steps may have up to 50 meV left. The size correction (after Kumagai and Oba) uses a static permittivity of 26 to 39 by axis. Of two sites it is on the one that is lowest at a charge of −1, by 0.03 eV in PBEsol. Its other charges were started only there, and on another site its levels may differ.", "Aligned by the mean electrostatic potential, HSE06's valence-band top lies 0.63 eV below r²SCAN's, and its conduction-band bottom 0.19 eV above r²SCAN's, whose gap is 3.45 eV with the supercell's settings. These values leave out spin–orbit coupling, which narrows the ground state's gap by 0.44 eV. Unless it is said below, a deep level stays put while those edges move, so its depth changes by that edge's shift.", "At a charge of −1, it has 1 Zn at 2.00 Å, 2 Bi at 2.22 to 2.26 Å and 1 Zr at 2.24 Å, where O had 1 Zn at 2.04 Å, 1 Zr at 2.20 Å and 2 Bi at 2.25 to 2.54 Å. At a charge of 0, with one unpaired electron and 56% of the atoms' spin on one N, it has 1 Zn at 2.01 Å, 2 Bi at 2.27 to 2.42 Å and 1 Zr at 2.33 Å, where O had 1 Zn at 2.04 Å, 1 Zr at 2.20 Å and 2 Bi at 2.25 to 2.54 Å. At a charge of +1, it has 1 Zn at 2.03 Å, 2 Bi at 2.20 to 2.32 Å and 1 Zr at 2.39 Å, where O had 1 Zn at 2.04 Å, 1 Zr at 2.20 Å and 2 Bi at 2.25 to 2.54 Å, and lies 0.3 Å off the site.", "These energies put the crystal 74 meV per atom above its competing phases of other formulas, so it is taken as level with them, which narrows the chemical potentials' range or fixes them.", "At a charge of 0 the defect can capture an electron from the conduction-band bottom, which frees 2.83 eV. The atoms then move, by 3.2 amu^½ Å in mass-weighted distance, and give 0.87 eV to phonons, so the emission peaks at 1.96 eV. Of that relaxation, 0.33 eV is the correction for the cell's size, mostly for the ions' polarisation beyond it. The motion and its forces are only those within the cell. By the forces that set off that motion, the phonons' mean energy is 45 meV, and so the Huang–Rhys factor is 19. That makes the band 0.47 eV wide at half its height in the cold, and 0.56 eV at 300 K. The two states' parabolas cross 1.1 eV up, which is the classical barrier to capture without light. Any error in HSE06's gap passes into these energies. Stiff modes rule the phonons' mean energy, so the Huang–Rhys factor is a lower bound. The electron is taken from its band's edge, though by this method it first traps itself in this crystal, by 0.66 eV, which would lower the zero-phonon line by as much. In our tests in GaN, this method's emission peaks were 0.15 to 0.9 eV too low.", "N₂ and O₂ are taken as no richer than at 1000 K and 1 bar, and all else is at 0 K. No growth is in equilibrium with so unstable a crystal. Its own atoms' chemical potentials are on average 0.07 eV higher than those that are used, and one element's may be many times that, which would shift the formation energies, but not the levels.", "The remaining notes are on the crystal's structure and ground state.", "Without spin–orbit coupling, a wide gap in r²SCAN of an oxide of Bi is typically within about 10% of the measured edge of absorption."]}, "run_times": {"this_property": ["Our DFT code, r²SCAN single point (10 atoms, 4×4×4 k-mesh): 6 s on 4 vCPUs (AMD EPYC).", "Our DFT code, HSE06 single point with band energies (10 atoms, 50 k-points, bands at 2 k-points): 28 s on 16 vCPUs (Intel Xeon).", "Our DFT code, r²SCAN single point with band energies (10 atoms, 5×5×5 k-mesh, bands at 4 k-points): 9 s on 4 vCPUs (AMD EPYC).", "Our DFT code, r²SCAN DFPT Γ-point phonons, permittivity and Born charges with their ground state (10 atoms, 4×4×4 k-mesh, further k-points of its own for the field's response): 21 s on 16 vCPUs (AMD EPYC).", "pydefect, finite-size charge corrections, 18 runs: 2 to 4 s each on 4 vCPUs, summing to 49 s.", "Its runs, timed or not, include those on the perfect crystal, and any on an element, but not those behind its hull of competing phases."]}}